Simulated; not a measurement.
{"what": "The passage of one Na atom through monolayer 1H-WSe₂ with two neighbouring Se vacancies in the upper face.", "series": ["Metals through monolayer 1H-WSe₂ with two neighbouring Se vacancies in the upper face (the metal changes)", "Na through openings in monolayer 1H-WSe₂ (the opening changes)"], "method": "Plane-wave PAW DFT in our DFT code, with a smooth cutoff about 450 eV, Gaussian smearing of 0.01 eV, a dipole correction and a search for lower electronic states at each minimum and top. Structures, and every value that names no other method, are from r²SCAN+rVV10 on Γ alone, at its own lattice constant. The values of HSE06+rVV10, rev-vdW-DF2, RPBE are single points at those structures, and not their own minima or saddles. HSE06's rVV10 has our DFT code's own fitted damping. RPBE has no dispersion. Each value under energies includes the change that r²SCAN+rVV10 gave on a Γ-centred 3×3 k-mesh. The periodic cell is neutral, with one guest, and the sheet free-standing, with no substrate, metal film or field. Energies are static, with no zero-point or thermal terms, and with collinear spin and no spin–orbit coupling.", "search": "The learned potential PET-MAD-S 1.6 proposed the structures: it dropped the atom on up to ten spots of each face (or of one, where they're alike) and put it at 16 random places in the sheet, all within 2.3 Å of the defect's middle, and relaxed 14 ways through, of which 2 had their minima relaxed in DFT. The minima and tops given here were then relaxed in r²SCAN+rVV10, with every atom free and the cell fixed, the tops by a climbing elastic band. The atom was also dropped into the widest channel in r²SCAN+rVV10 itself. The path is the lowest over all those hops, which may be joined through copies by symmetry. Hops that looked far lower than the highest weren't climbed. No path was tried on which the atom stays behind in place of one of the sheet's, so a lower route may exist.", "lab_check": "The barriers are unchecked, as we found no measured one for a metal's passage through a known opening. Against related measurements, mostly on supported sheets or bulk crystals, r²SCAN+rVV10 missed two of our marks. Taking a top under the free atom's energy plus 0.3 eV as passable, it gave 4 of 5 reported outcomes (3 of them inferred with DFT's help), but not the only one that was blocked, Au at bilayer silica. For K on graphene it gave a binding 46% (0.46 eV) stronger, and a height just over 7% lower, than those on graphite, against marks of 25% and 7%. It met our marks on 6 bond lengths in graphene's holes (1.2% off on average; 4 are EXAFS fits of N-doped carbon powders) and on adatoms' sites and magnetism (5 of 6 right, but not Co's site).", "known_errors": "The search can miss a lower path or minimum. A second one, with other random starts and twice the effort, moved 5 of 58 random cases' barriers by over 0.1 eV: one down by 0.4 eV (53%), and four up by 8 to 14%. Another learned potential led DFT to a barrier over 0.1 eV lower in 2 of 27 (by 4 to 5%), and to such a deeper minimum in 1 of 28 (by 7% of its binding). Cells about twice as large moved 10 barriers by 0.05 eV on average (1.5% of their mean, but 45% of the smallest), and their binding energies by up to 7%, though the cases that depend most on the k-mesh weren't among them. In 4 cases VASP, on the same structures, differed by up to 0.02 eV in the barrier (at most 8%) and up to 0.13 eV in the binding energy (29% of that one).", "definitions": "A minimum counts if the guest has pulled none of the sheet's atoms from its place and lies within 3.1 Å of the defect's axis, or else only where no other was found. A landing is the lowest such one that an atom dropped from that side relaxed into, which can lie within the sheet, or at which the proposed paths stopped at over 2.2 Å from the middle on that side, if the way from there has the same top. A barrier is the path's top over that landing, so it leaves out the energy to get away again afterwards. The binding energy is the free atom's and the empty sheet's, less that of the deepest minimum that counts, which needn't lie on the path. A height is over the sheet's middle plane, as that lies about the atom. The solid metal is bcc Na.", "empty_sheet": {"cell": "W27Se52", "unstrained_lattice_constant_A": 3.299, "faces_are_alike": false, "widest_straight_channel_radius_to_the_nuclei_A": 1.67, "cell_moment_muB": {"r²SCAN+rVV10": 0.0, "HSE06+rVV10": 0.0, "rev-vdW-DF2": 0.0, "RPBE": 0.0}, "highest_filled_and_lowest_empty_level_from_the_upper_vacuum_eV": {"r²SCAN+rVV10": [-5.39, -4.25], "HSE06+rVV10": [-5.62, -4.1]}, "about": "This is the lowest form that was found from starts near the plain cut. One whose atoms have hopped to other sites could be lower.", "largest_move_as_the_opening_relaxed_A": 0.35}, "free_atom_moment_muB": {"r²SCAN+rVV10": 1.0, "HSE06+rVV10": 1.0, "rev-vdW-DF2": 1.0, "RPBE": 1.0}, "energies": {"barrier_from_above_eV": {"r²SCAN+rVV10": 5.95, "HSE06+rVV10": 6.13, "rev-vdW-DF2": 5.85, "RPBE": 6.03}, "barrier_from_below_eV": {"r²SCAN+rVV10": 5.42, "HSE06+rVV10": 5.56, "rev-vdW-DF2": 5.34, "RPBE": 5.48}, "binding_energy_eV": {"r²SCAN+rVV10": 2.12, "HSE06+rVV10": 2.13, "rev-vdW-DF2": 1.8, "RPBE": 1.54}, "top_over_the_free_atom_eV": {"r²SCAN+rVV10": 3.83, "HSE06+rVV10": 4.0, "rev-vdW-DF2": 4.06, "RPBE": 4.49}, "deepest_minimum_over_the_solid_metal_eV": {"r²SCAN+rVV10": -0.99}, "top_over_the_solid_metal_eV": {"r²SCAN+rVV10": 4.96}, "deepest_minimum_over_an_adatom_on_the_perfect_sheet_eV": {"r²SCAN+rVV10": -1.32, "HSE06+rVV10": -1.4, "rev-vdW-DF2": -1.28, "RPBE": -1.37}, "top_over_an_adatom_on_the_perfect_sheet_eV": {"r²SCAN+rVV10": 4.63, "HSE06+rVV10": 4.73, "rev-vdW-DF2": 4.58, "RPBE": 4.66}}, "agreement": {"barrier_from_above": "The 4 functionals span 0.28 eV (5% of r²SCAN+rVV10's value), and agree on the sign.", "binding_energy": "The 4 functionals span 0.59 eV (28% of r²SCAN+rVV10's value), and agree on the sign.", "top_over_the_free_atom": "The 4 functionals span 0.66 eV (17% of r²SCAN+rVV10's value), and agree on the sign."}, "rates": {"about": "log₁₀ of the passages a second of an atom at the upper landing, by Arrhenius's law with an assumed, and not calculated, attempt frequency of 10¹³ per second. It leaves out getting away on the far side, and the atom's leaving by easier ways.", "at_100_C": {"r²SCAN+rVV10": -67.4, "HSE06+rVV10": -69.8, "rev-vdW-DF2": -66.0, "RPBE": -68.4, "spread_in_decades": 3.8}, "at_400_C": {"r²SCAN+rVV10": -31.5, "HSE06+rVV10": -32.9, "rev-vdW-DF2": -30.8, "RPBE": -32.1, "spread_in_decades": 2.1}}, "landing_from_above": {"height_A": 2.81, "nearest_neighbours_A": {"Se": [3.19, 3.23], "W": [3.26, 3.27, 3.46]}, "guest_hirshfeld_moment_muB": 0.01, "guest_bader_charge_e": 0.88, "largest_move_of_a_sheet_atom_A": 0.1, "cell_moment_muB": {"r²SCAN+rVV10": 1.0, "HSE06+rVV10": 1.0, "rev-vdW-DF2": 1.0, "RPBE": 1.0}, "highest_filled_and_lowest_empty_level_from_the_upper_vacuum_eV": {"r²SCAN+rVV10": [-4.32, -3.82], "HSE06+rVV10": [-4.56, -3.68]}}, "landing_from_below": {"height_A": -3.8, "nearest_neighbours_A": {"Se": [2.84, 2.88, 2.88]}, "guest_hirshfeld_moment_muB": 0.0, "guest_bader_charge_e": 0.89, "largest_move_of_a_sheet_atom_A": 0.09, "cell_moment_muB": {"r²SCAN+rVV10": 1.0, "HSE06+rVV10": 1.0, "rev-vdW-DF2": 1.0, "RPBE": 1.0}, "highest_filled_and_lowest_empty_level_from_the_upper_vacuum_eV": {"r²SCAN+rVV10": [-4.67, -4.24], "HSE06+rVV10": [-4.9, -4.1]}}, "top_of_the_path": {"height_A": -1.24, "nearest_neighbours_A": {"Se": [2.45, 2.46, 2.62], "W": [2.77, 3.06, 3.21, 3.41]}, "guest_hirshfeld_moment_muB": 0.03, "guest_bader_charge_e": 0.78, "sheet_bonds_opened": ["Se–W from 2.49 to 4.67 Å", "Se–W from 2.51 to 4.04 Å"], "largest_move_of_a_sheet_atom_A": 1.52, "cell_moment_muB": {"r²SCAN+rVV10": 1.0, "HSE06+rVV10": 1.0, "rev-vdW-DF2": 1.0, "RPBE": 1.0}, "highest_filled_and_lowest_empty_level_from_the_upper_vacuum_eV": {"r²SCAN+rVV10": [-5.13, -4.79], "HSE06+rVV10": [-5.35, -4.76]}, "energy_of_bending_the_sheet_alone_eV": 5.69}, "path": {"about": "From above to below, in r²SCAN+rVV10, without the finer mesh. Energies count from the landing from above, and the images' include the smearing's entropy.", "steps": [{"minimum_eV": 0.0, "height_A": 2.81, "nearest_neighbours_A": {"Se": [3.19, 3.23], "W": [3.26, 3.27, 3.46]}}, {"hop": "climbed", "top_eV": 5.89, "images_height_A": [2.81, 2.21, 1.76, 1.0, -0.23, -1.24, -2.33, -3.22, -3.79], "images_eV": [0.0, 1.66, 3.96, 5.42, 5.74, 5.89, 5.04, 2.59, 0.53], "images_cell_moment_muB": [1.0, 1.0, 1.0, 1.0, 1.0, 1.0, 1.0, 1.0, 1.0]}, {"minimum_eV": 0.53, "height_A": -3.79, "nearest_neighbours_A": {"Se": [2.85, 2.85, 2.85]}}, {"hop": "not climbed, as it looked far lower than the highest"}, {"minimum_eV": 0.53, "height_A": -3.8, "nearest_neighbours_A": {"Se": [2.84, 2.88, 2.88]}}], "crosses_this_far_from_the_axis_A": 1.3, "higher_paths_tops_eV": [6.06]}, "structures": {"about": "Cartesian positions in Å, from r²SCAN+rVV10, of the guest and of 24 of the sheet's atoms about its way.", "cell": [[14.846, 8.572, 0.0], [-14.846, 8.572, 0.0], [0.0, 0.0, 17.0]], "empty": ["W 2.30 -0.55 -0.15", "Se 3.95 -1.41 1.60", "Se 4.11 -1.41 -1.70", "Se -3.97 1.44 1.63", "Se -4.11 1.45 -1.69", "W -0.72 -0.41 -0.25", "Se 0.80 -1.45 -1.93", "W -2.35 2.32 -0.11", "Se -0.86 1.42 -1.93", "Se -2.41 4.18 1.62", "Se -2.49 4.28 -1.70", "W 0.68 2.27 -0.15", "Se 2.18 1.26 1.59", "Se 2.45 1.41 -1.73", "Se 0.75 4.13 1.60", "Se 0.83 4.26 -1.70", "W -2.40 -3.26 -0.02", "Se -0.74 -4.16 1.63", "Se -0.80 -4.28 -1.69", "W 0.84 -3.19 -0.11", "Se 2.41 -4.18 1.62", "W -4.03 -0.44 -0.02", "Se -2.20 -1.27 1.57", "Se -2.45 -1.41 -1.76"], "landing_from_above": ["Na -0.92 1.48 2.62", "W 2.32 -0.60 -0.15", "Se 3.97 -1.44 1.60", "Se 4.12 -1.42 -1.71", "Se -3.98 1.46 1.62", "Se -4.14 1.44 -1.70", "W -0.63 -0.41 -0.26", "Se 0.82 -1.48 -1.96", "W -2.41 2.40 -0.15", "Se -0.88 1.43 -1.91", "Se -2.43 4.22 1.62", "Se -2.50 4.33 -1.73", "W 0.67 2.24 -0.13", "Se 2.18 1.21 1.60", "Se 2.45 1.40 -1.72", "Se 0.74 4.13 1.61", "Se 0.83 4.26 -1.69", "W -2.39 -3.27 -0.02", "Se -0.72 -4.16 1.62", "Se -0.80 -4.29 -1.69", "W 0.86 -3.21 -0.13", "Se 2.43 -4.19 1.61", "W -4.03 -0.44 -0.02", "Se -2.17 -1.26 1.57", "Se -2.43 -1.40 -1.74"], "landing_from_below": ["Na 0.96 0.56 -3.96", "W 2.30 -0.61 -0.15", "Se 3.95 -1.43 1.61", "Se 4.12 -1.42 -1.71", "Se -3.96 1.46 1.61", "Se -4.14 1.45 -1.70", "W -0.64 -0.37 -0.27", "Se 0.80 -1.50 -1.95", "W -2.38 2.38 -0.14", "Se -0.90 1.45 -1.95", "Se -2.42 4.20 1.62", "Se -2.51 4.32 -1.72", "W 0.62 2.30 -0.15", "Se 2.14 1.23 1.57", "Se 2.45 1.41 -1.69", "Se 0.73 4.14 1.61", "Se 0.83 4.28 -1.71", "W -2.39 -3.27 -0.02", "Se -0.72 -4.17 1.61", "Se -0.81 -4.31 -1.70", "W 0.88 -3.25 -0.14", "Se 2.43 -4.20 1.62", "W -4.03 -0.43 -0.02", "Se -2.15 -1.24 1.54", "Se -2.43 -1.40 -1.74"], "top_of_the_path": ["Na -1.26 -0.04 -1.39", "W 2.47 -0.51 -0.11", "Se 3.99 -1.44 1.65", "Se 4.19 -1.45 -1.71", "Se -3.81 1.45 1.37", "Se -4.08 1.43 -1.82", "W 0.12 -1.30 0.65", "Se 0.85 -1.55 -1.72", "W -2.30 2.65 -0.37", "Se -0.79 2.17 -2.33", "Se -2.39 4.25 1.55", "Se -2.55 4.59 -1.83", "W 0.62 2.57 -0.26", "Se 2.05 1.37 1.53", "Se 2.39 1.47 -1.73", "Se 0.71 4.26 1.59", "Se 0.92 4.52 -1.75", "W -2.48 -3.40 -0.07", "Se -0.79 -4.20 1.67", "Se -0.87 -4.39 -1.74", "W 0.88 -3.51 -0.14", "Se 2.47 -4.27 1.65", "W -4.18 -0.55 -0.18", "Se -2.33 -1.31 1.40", "Se -2.89 -1.78 -1.99"]}, "run_times": ["relaxation with r²SCAN+rVV10 in our DFT code (3 atoms): 8 s on 8 vCPUs (AMD EPYC).", "starting structures, relaxed by the learned potential PET-MAD-S 1.6 (79 atoms): 58 s on 4 vCPUs (AMD EPYC).", "r²SCAN+rVV10 relaxations in our DFT code, with searches for lower electronic states, 25 runs (79 to 80 atoms): 139 to 1,018 s each on 16 vCPUs (AMD EPYC, Intel Xeon).", "a search for resting places and paths, by the learned potential PET-MAD-S 1.6 (80 atoms): 880 s on 8 vCPUs (Intel Xeon).", "r²SCAN+rVV10 climbing elastic band in our DFT code, with a search for lower electronic states at its top, 2 runs (80 atoms): 3,803 to 4,945 s each on 16 vCPUs (AMD EPYC, Intel Xeon).", "single points in our DFT code, with searches for lower electronic states, by r²SCAN+rVV10, rev-vdW-DF2, RPBE, 5 runs (1 to 80 atoms): 30 to 2,759 s each on 16 vCPUs (AMD EPYC, Intel Xeon).", "HSE06+rVV10 single point in our DFT code, started from r²SCAN+rVV10's, with searches for lower electronic states, 3 runs (80 atoms): 43 to 48 s each on one H100.", "single points in our DFT code, with searches for lower electronic states, by r²SCAN+rVV10 (79 atoms): 393 s on 16 vCPUs (AMD EPYC).", "HSE06+rVV10 single point in our DFT code, started from r²SCAN+rVV10's, with searches for lower electronic states, 2 runs (1 to 79 atoms): 17 to 45 s each on one H200.", "r²SCAN+rVV10 relaxation of the solid metal in our DFT code (1 atoms): 9 s on 8 vCPUs (AMD EPYC)."]}